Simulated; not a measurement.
{"formula": "Rh5GaSn2", "space_group": "Pbam", "property": "relaxed structure and formation energy", "method": {"name": "r²SCAN", "program": "dft", "known_error": "On alloys and other crystals with few anions or none in our tests, it missed measured formation enthalpies by 0.05 eV per atom and volumes by 1.5% on average. Its competing phases and elements may have used any of our builds. Put on one zero, their energies agreed within 0.13 meV per atom in nine of ten, but about one magnetic run in fifty ended in another state."}, "notes": ["A learned potential took the relaxation's first steps, and DFT finished it. No distortion of lower symmetry was looked for, except any that an order of spins or orbitals brings, so the crystal may be unstable against one.", "The values with spin–orbit coupling rest on a further run, with no atom moved. All the others leave it out.", "The hull is built from a list of measured and predicted phases of these elements, in the same method. Most of those were relaxed by a learned potential and then loosely by DFT, which in a few left the potential's cell as it was.", "In our tests the cohesive energies of 22 transition metals missed by 0.4 eV per atom on average, and a compound carries its elements' errors in proportion.", "The states at the Fermi level are averaged over about 0.1 eV.", "A label such as Rh1 counts that element's sites, in the structure's order.", "The formation energy is relative to fcc Rh, α-Ga and grey Sn.", "Our list of phases has no other structure of this formula, so none was compared.", "r²SCAN puts grey tin, the reference for Sn, about 0.1 eV per atom too far below white tin, the metal (against the real difference in Mehl et al., arXiv:2010.07168). So a metal's formation energy can be about 0.1 eV too high for each Sn atom, as our fit to measured intermetallics also finds, with a wide scatter. That changes its energy above the hull only where elemental Sn is a competing phase."], "structure": {"cell": {"a": 5.475, "b": 10.527, "c": 4.218}, "sites": [["Rh", "2a", 0, 0, 0], ["Rh", "4g", 0.1213, 0.2683, 0], ["Rh", "4h", 0.1673, 0.6039, 0.5], ["Ga", "2c", 0, 0.5, 0], ["Sn", "4h", 0.1465, 0.8581, 0.5]], "relaxed_in": "r²SCAN", "before_relaxation": {"source": "a calculated one from the Alexandria database", "space_group": "Pbam", "cell": {"a": 5.537, "b": 10.636, "c": 4.253}, "sites": [["Rh", "2a", 0, 0, 0], ["Rh", "4g", 0.1202, 0.2677, 0], ["Rh", "4h", 0.1682, 0.6036, 0.5], ["Ga", "2c", 0, 0.5, 0], ["Sn", "4h", 0.1467, 0.8577, 0.5]]}}, "values": {"formation_energy_eV_per_atom": -0.456, "energy_above_hull_meV_per_atom": 6, "cohesive_energy_eV_per_atom": 5.03, "band_gap_eV": 0.0, "states_at_fermi_level_per_eV_per_atom": 0.69, "unenhanced_sommerfeld_coefficient_mJ_per_K2_per_mol_of_atoms": 1.62, "density_g_per_cm3": 11.22, "volume_Å3_per_atom": 15.19, "magnetic_order": "none", "formation_energy_with_spin_orbit_eV_per_atom": -0.452, "band_gap_with_spin_orbit_eV": 0.0, "states_at_fermi_level_with_spin_orbit_per_eV_per_atom": 0.69, "dimensions_of_bonding": 3, "is_polar": false, "nearest_neighbours_Å": {"Rh–Ga": 2.53, "Rh–Sn": 2.64}, "neighbours": {"Rh1": "4 Sn at 2.71 Å, 2 Ga at 2.74 Å and 6 Rh (2 at 2.90 and 4 at 2.99 Å)", "Rh2": "1 Ga at 2.53 Å, 4 Sn (2 at 2.64 and 2 at 2.89 Å) and 7 Rh (2 at 2.76, 1 at 2.90 and 4 at 2.96 Å)", "Rh3": "2 Ga at 2.55 Å, 4 Sn at 2.65 to 2.88 Å and 7 Rh (1 at 2.85, 4 at 2.96 and 2 at 2.99 Å)", "Ga": "8 Rh (2 at 2.53, 4 at 2.55 and 2 at 2.74 Å) [cube]", "Sn": "10 Rh at 2.64 to 2.89 Å"}, "shortest_distances_of_other_pairs_Å": {"Ga–Sn": 3.23, "Sn–Sn": 3.39}, "lowest_mixture_of_other_formulas": [{"formula": "Rh2Sn", "space_group": "Pnma", "share_of_atoms": 0.75, "formation_energy_eV_per_atom": -0.373, "structure_is_from": "the Materials Project"}, {"formula": "RhGa", "space_group": "Pm-3m", "share_of_atoms": 0.25, "formation_energy_eV_per_atom": -0.727, "structure_is_from": "the Materials Project"}], "energy_above_that_mixture_meV_per_atom": 6}, "notes_on_the_results": {"notes": ["The relaxed crystal is itself among the listed phases, one from Alexandria.", "No lower state came from starting with parallel or opposed spins."]}, "run_times": {"relaxation_and_ground_state": ["The learned potential PET-MAD, first guess at the structure, which DFT may not use (16 atoms): 15 s on 4 vCPUs (AMD EPYC).", "r²SCAN single point, 3 runs (16 atoms): from 13 s (160 k-points, light settings) to 29 s (48 k-points, spin-polarised) on 4 vCPUs (AMD EPYC), summing to 56 s.", "r²SCAN single point, 10 runs: from 10 s (16 atoms, 140 k-points, spin-polarised, light settings) to 30 s (32 atoms, 80 k-points, spin-polarised, light settings) on 16 vCPUs (AMD EPYC), summing to 3.0 min.", "r²SCAN relaxation (16 atoms, 168 k-points, 5 steps): 15 s on 16 vCPUs (AMD EPYC).", "r²SCAN single point with band energies (16 atoms, 192 k-points, bands at 183 k-points): 25 s on 16 vCPUs (AMD EPYC).", "r²SCAN single point with density of states (16 atoms, 108 k-points, 864-point k-mesh for the density of states): 12 s on 16 vCPUs (AMD EPYC).", "r²SCAN+SOC single point with density of states (16 atoms, 108 k-points, 864-point k-mesh for the density of states): 65 s on 16 vCPUs (AMD EPYC).", "Together these used 83 vCPU-minutes."]}}